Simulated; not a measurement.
{"what": "The passage of one Cr atom through monolayer 1H-TaS₂ with O in place of one S of the upper face.", "series": ["Metals through monolayer 1H-TaS₂ with O in place of one S of the upper face (the metal changes)", "Cr through openings in monolayer 1H-TaS₂ (the opening changes)", "Cr through sheets with O in place of one chalcogen of the upper face (the sheet changes)"], "method": "Plane-wave PAW DFT in our DFT code, with a smooth cutoff about 540 eV, Gaussian smearing of 0.1 eV, a dipole correction and a search for lower electronic states at each minimum and top. Structures, and every value that names no other method, are from rev-vdW-DF2 on a shifted 2×2 k-mesh, at its own lattice constant. The values of r²SCAN+rVV10, RPBE are single points at those structures, and not their own minima or saddles. RPBE has no dispersion. In our tests r²SCAN+rVV10 made cells of this sheet magnetic with no guest, which is probably false and makes that method's values noisy. Each value under energies includes the change that rev-vdW-DF2 gave on a shifted 4×4 k-mesh. The periodic cell is neutral, with one guest, and the sheet free-standing, with no substrate, metal film or field. Energies are static, with no zero-point or thermal terms, and with collinear spin and no spin–orbit coupling.", "search": "The learned potential PET-MAD-S 1.6 proposed the structures: it dropped the atom on up to ten spots of each face (or of one, where they're alike) and put it at 16 random places in the sheet, all within 2.5 Å of the defect's middle, and relaxed 14 ways through, of which 3 had their minima relaxed in DFT. The minima and tops given here were then relaxed in rev-vdW-DF2, with every atom free and the cell fixed, the tops by a climbing elastic band. The atom was also dropped into the widest channel in rev-vdW-DF2 itself. The path is the lowest over all those hops, which may be joined through copies by symmetry. Hops that looked far lower than the highest weren't climbed. No path was tried on which the atom stays behind in place of one of the sheet's, so a lower route may exist.", "lab_check": "The barriers are unchecked, as we found no measured one for a metal's passage through a known opening. Against related measurements, mostly on supported sheets or bulk crystals, r²SCAN+rVV10 missed two of our marks. Taking a top under the free atom's energy plus 0.3 eV as passable, it gave 4 of 5 reported outcomes (3 of them inferred with DFT's help), but not the only one that was blocked, Au at bilayer silica. For K on graphene it gave a binding 46% (0.46 eV) stronger, and a height just over 7% lower, than those on graphite, against marks of 25% and 7%. It met our marks on 6 bond lengths in graphene's holes (1.2% off on average; 4 are EXAFS fits of N-doped carbon powders) and on adatoms' sites and magnetism (5 of 6 right, but not Co's site).", "known_errors": "The search can miss a lower path or minimum. A second one, with other random starts and twice the effort, moved 5 of 58 random cases' barriers by over 0.1 eV: one down by 0.4 eV (53%), and four up by 8 to 14%. Another learned potential led DFT to a barrier over 0.1 eV lower in 2 of 27 (by 4 to 5%), and to such a deeper minimum in 1 of 28 (by 7% of its binding). Cells about twice as large moved 10 barriers by 0.05 eV on average (1.5% of their mean, but 45% of the smallest), and their binding energies by up to 7%, though the cases that depend most on the k-mesh weren't among them. In 4 cases VASP, on the same structures, differed by up to 0.02 eV in the barrier (at most 8%) and up to 0.13 eV in the binding energy (29% of that one).", "definitions": "A minimum counts if the guest has pulled none of the sheet's atoms from its place and lies within 3.3 Å of the defect's axis, or else only where no other was found. A landing is the lowest such one that an atom dropped from that side relaxed into, which can lie within the sheet, or at which the proposed paths stopped at over 2.1 Å from the middle on that side, if the way from there has the same top. A barrier is the path's top over that landing, so it leaves out the energy to get away again afterwards. The binding energy is the free atom's and the empty sheet's, less that of the deepest minimum that counts, which needn't lie on the path. A height is over the sheet's middle plane, as that lies about the atom. The solid metal is antiferromagnetic bcc Cr.", "empty_sheet": {"cell": "Ta16O1S31", "unstrained_lattice_constant_A": 3.325, "faces_are_alike": false, "widest_straight_channel_radius_to_the_nuclei_A": 1.86, "cell_moment_muB": {"rev-vdW-DF2": 0.0, "r²SCAN+rVV10": 0.16, "RPBE": 0.0}, "work_function_of_the_upper_face_eV": 6.12, "about": "This is the lowest form that was found from starts near the plain cut. One whose atoms have hopped to other sites could be lower.", "largest_move_as_the_opening_relaxed_A": 0.2}, "free_atom_moment_muB": {"rev-vdW-DF2": 6.0, "r²SCAN+rVV10": 6.0, "RPBE": 6.0}, "energies": {"barrier_from_above_eV": {"rev-vdW-DF2": 2.68, "r²SCAN+rVV10": 3.19, "RPBE": 2.75}, "barrier_from_below_eV": {"rev-vdW-DF2": 2.65, "r²SCAN+rVV10": 3.15, "RPBE": 2.8}, "binding_energy_eV": {"rev-vdW-DF2": 3.75, "r²SCAN+rVV10": 3.36, "RPBE": 2.97}, "top_over_the_free_atom_eV": {"rev-vdW-DF2": -1.07, "r²SCAN+rVV10": -0.17, "RPBE": -0.22}, "deepest_minimum_over_the_solid_metal_eV": {"rev-vdW-DF2": 0.59}, "top_over_the_solid_metal_eV": {"rev-vdW-DF2": 3.27}, "deepest_minimum_over_an_adatom_on_the_perfect_sheet_eV": {"rev-vdW-DF2": -0.12, "r²SCAN+rVV10": -0.29, "RPBE": -0.09}, "top_over_an_adatom_on_the_perfect_sheet_eV": {"rev-vdW-DF2": 2.57, "r²SCAN+rVV10": 2.9, "RPBE": 2.67}}, "agreement": {"barrier_from_above": "The 3 functionals span 0.51 eV (19% of rev-vdW-DF2's value), and agree on the sign.", "binding_energy": "The 3 functionals span 0.78 eV (21% of rev-vdW-DF2's value), and agree on the sign.", "top_over_the_free_atom": "The 3 functionals span 0.90 eV (84% of rev-vdW-DF2's value), and agree on the sign."}, "rates": {"about": "log₁₀ of the passages a second of an atom at the upper landing, by Arrhenius's law with an assumed, and not calculated, attempt frequency of 10¹³ per second. It leaves out getting away on the far side, and the atom's leaving by easier ways.", "at_100_C": {"rev-vdW-DF2": -23.2, "r²SCAN+rVV10": -30.1, "RPBE": -24.1, "spread_in_decades": 6.9}, "at_400_C": {"rev-vdW-DF2": -7.1, "r²SCAN+rVV10": -10.9, "RPBE": -7.6, "spread_in_decades": 3.8}}, "landing_from_above": {"height_A": 2.0, "nearest_neighbours_A": {"O": [1.89], "S": [2.22, 2.22], "Ta": [2.72, 2.72, 2.99]}, "guest_hirshfeld_moment_muB": 2.63, "guest_bader_charge_e": 0.96, "largest_move_of_a_sheet_atom_A": 0.16, "cell_moment_muB": {"rev-vdW-DF2": 2.39, "r²SCAN+rVV10": 2.51, "RPBE": 2.82}, "about_the_moments": "On the finer k-mesh rev-vdW-DF2 gives the cell 2.1 μB, so these moments, and the splitting of any levels, come partly from the coarser one.", "work_function_of_the_upper_face_eV": 5.64}, "landing_from_below": {"height_A": -2.12, "nearest_neighbours_A": {"S": [2.18, 2.18, 2.19], "Ta": [2.85, 2.86, 2.87]}, "guest_hirshfeld_moment_muB": 2.59, "guest_bader_charge_e": 0.86, "largest_move_of_a_sheet_atom_A": 0.27, "cell_moment_muB": {"rev-vdW-DF2": 2.61, "r²SCAN+rVV10": 3.77, "RPBE": 3.06}, "about_the_moments": "On the finer k-mesh rev-vdW-DF2 gives the cell 2.17 μB, so these moments, and the splitting of any levels, come partly from the coarser one.", "work_function_of_the_upper_face_eV": 6.03}, "top_of_the_path": {"height_A": -0.75, "nearest_neighbours_A": {"O": [2.01], "S": [2.18, 2.26, 2.32], "Ta": [2.43, 2.61, 2.74]}, "guest_hirshfeld_moment_muB": 1.39, "guest_bader_charge_e": 0.92, "sheet_bonds_opened": ["O–Ta from 2.06 to 3.02 Å", "S–Ta from 2.51 to 4.07 Å"], "largest_move_of_a_sheet_atom_A": 0.92, "cell_moment_muB": {"rev-vdW-DF2": 1.4, "r²SCAN+rVV10": 1.35, "RPBE": 1.39}, "work_function_of_the_upper_face_eV": 5.8, "energy_of_bending_the_sheet_alone_eV": 3.83}, "path": {"about": "From above to below, in rev-vdW-DF2, without the finer mesh. Energies count from the landing from above, and the images' include the smearing's entropy.", "steps": [{"minimum_eV": 0.0, "height_A": 2.0, "nearest_neighbours_A": {"O": [1.89], "S": [2.22, 2.22], "Ta": [2.72, 2.72, 2.99]}}, {"hop": "climbed", "top_eV": 2.62, "images_height_A": [2.0, 1.71, 1.67, 1.65, 1.48, 0.33, 0.12, -0.2, -0.46], "images_eV": [0.0, 0.59, 0.84, 0.78, 0.58, 1.77, 2.21, 2.62, 2.51], "images_cell_moment_muB": [2.4, 0.6, 0.4, 0.1, 1.0, 0.5, 1.5, 1.1, 1.5], "its_dips_relaxed": [{"minimum_eV": 0.42, "height_A": 1.51, "nearest_neighbours_A": {"O": [1.85], "S": [2.23, 2.23], "Ta": [2.34, 3.19, 3.2]}}]}, {"minimum_eV": 2.49, "height_A": -0.46, "nearest_neighbours_A": {"O": [1.97], "S": [2.22, 2.33, 2.34, 2.46], "Ta": [2.52, 2.56, 2.73, 3.29]}}, {"hop": "climbed", "top_eV": 2.71, "images_height_A": [-0.46, -0.54, -0.75, -1.19, -1.34, -1.34, -1.55, -1.92, -2.12], "images_eV": [2.51, 2.7, 2.71, 1.98, 1.39, 1.29, 1.24, 0.69, 0.05], "images_cell_moment_muB": [1.5, 1.0, 1.4, 1.4, 0.0, 0.0, 1.2, 1.9, 2.6]}, {"minimum_eV": 0.05, "height_A": -2.12, "nearest_neighbours_A": {"S": [2.18, 2.18, 2.19], "Ta": [2.85, 2.86, 2.87]}}], "crosses_this_far_from_the_axis_A": 1.6, "higher_paths_tops_eV": [2.73, 2.91, 3.05]}, "structures": {"about": "Cartesian positions in Å, from rev-vdW-DF2, of the guest and of 24 of the sheet's atoms about its way.", "cell": [[13.302, 0.0, 0.0], [-6.651, 11.52, 0.0], [0.0, 0.0, 17.0]], "empty": ["Ta -1.56 0.92 -0.04", "O 0.02 -0.03 0.97", "S 0.00 0.00 -1.77", "S -1.64 2.83 1.54", "S -1.69 2.88 -1.56", "Ta 1.69 -4.79 0.03", "Ta -0.03 -1.82 -0.04", "S 1.62 -2.82 1.55", "S 1.64 -2.88 -1.55", "Ta 1.55 0.95 -0.03", "S 3.25 0.01 1.54", "S 3.32 0.02 -1.54", "Ta 0.03 3.80 -0.02", "S 1.65 2.83 1.56", "S 1.69 2.87 -1.58", "Ta 3.33 -1.94 -0.01", "Ta 5.00 0.95 0.03", "Ta 3.31 3.86 0.02", "S -3.26 0.00 1.53", "S -3.33 0.02 -1.54", "Ta -1.70 -4.79 0.02", "Ta -3.29 -1.94 -0.02", "S -1.62 -2.84 1.56", "S -1.64 -2.90 -1.58"], "landing_from_above": ["Cr 1.36 -0.78 1.99", "Ta -1.61 0.93 -0.05", "O -0.05 0.03 1.03", "S 0.01 -0.01 -1.72", "S -1.66 2.83 1.53", "S -1.67 2.87 -1.58", "Ta 1.66 -4.84 0.01", "Ta -0.03 -1.88 -0.08", "S 1.61 -2.95 1.62", "S 1.67 -2.88 -1.53", "Ta 1.61 0.96 -0.08", "S 3.36 0.09 1.62", "S 3.33 -0.01 -1.53", "Ta 0.00 3.81 -0.02", "S 1.62 2.84 1.56", "S 1.68 2.90 -1.58", "Ta 3.33 -1.92 0.05", "Ta 5.02 0.98 0.01", "Ta 3.33 3.81 0.03", "S -3.28 0.02 1.53", "S -3.33 0.01 -1.58", "Ta -1.64 -4.79 0.02", "Ta -3.30 -1.90 -0.02", "S -1.65 -2.82 1.56", "S -1.68 -2.91 -1.58"], "landing_from_below": ["Cr 1.69 -0.98 -2.23", "Ta -1.58 0.92 -0.01", "O 0.05 -0.03 0.86", "S -0.19 0.11 -1.91", "S -1.62 2.82 1.58", "S -1.73 2.89 -1.51", "Ta 1.68 -4.86 0.06", "Ta -0.04 -1.84 -0.13", "S 1.62 -2.79 1.47", "S 1.65 -3.07 -1.62", "Ta 1.57 0.96 -0.13", "S 3.23 0.00 1.47", "S 3.48 0.11 -1.62", "Ta 0.01 3.80 -0.02", "S 1.64 2.80 1.53", "S 1.68 2.91 -1.61", "Ta 3.33 -1.93 -0.07", "Ta 5.05 0.98 0.06", "Ta 3.31 3.84 0.03", "S -3.25 0.00 1.57", "S -3.37 0.05 -1.51", "Ta -1.67 -4.78 0.03", "Ta -3.29 -1.91 -0.02", "S -1.60 -2.82 1.53", "S -1.68 -2.91 -1.61"], "top_of_the_path": ["Cr 1.25 -0.74 -0.83", "Ta -1.59 0.84 -0.23", "O 0.26 0.35 0.54", "S -0.44 -0.32 -2.15", "S -1.64 2.73 1.51", "S -1.60 2.87 -1.57", "Ta 1.57 -4.71 -0.13", "Ta -0.48 -2.41 -0.44", "S 1.45 -2.44 1.19", "S 1.77 -2.80 -1.78", "Ta 2.02 1.20 0.72", "S 3.60 -0.05 1.95", "S 3.28 0.15 -1.28", "Ta -0.04 3.90 0.13", "S 1.63 3.15 1.94", "S 1.68 2.76 -1.20", "Ta 3.56 -1.91 0.08", "Ta 5.10 0.94 0.20", "Ta 3.44 3.87 0.19", "S -3.17 -0.02 1.44", "S -3.43 0.01 -1.69", "Ta -1.69 -4.97 -0.09", "Ta -3.42 -1.90 -0.14", "S -1.77 -2.91 1.45", "S -2.05 -3.21 -1.94"]}, "run_times": ["relaxation with rev-vdW-DF2 in our DFT code (3 atoms): 9 s on 8 vCPUs (AMD EPYC).", "starting structures, relaxed by the learned potential PET-MAD-S 1.6 (48 atoms): 43 s on 4 vCPUs (AMD EPYC).", "rev-vdW-DF2 relaxations in our DFT code, with searches for lower electronic states, 26 runs (48 to 49 atoms): 152 to 1,158 s each on 16 vCPUs (AMD EPYC, AMD EPYC 9755, Intel Xeon, Intel Xeon 6975P-C).", "a search for resting places and paths, by the learned potential PET-MAD-S 1.6 (49 atoms): 1,005 s on 8 vCPUs (Intel Xeon).", "rev-vdW-DF2 climbing elastic band in our DFT code, with a search for lower electronic states at its top, 10 runs (49 atoms): 495 to 5,063 s each on 16 vCPUs (AMD EPYC, AMD EPYC 9755, Intel Xeon).", "single points in our DFT code, with searches for lower electronic states, by rev-vdW-DF2, r²SCAN+rVV10, RPBE, 5 runs (1 to 49 atoms): 42 to 3,892 s each on 16 vCPUs (AMD EPYC, Intel Xeon).", "single points in our DFT code, with searches for lower electronic states, by rev-vdW-DF2 (48 atoms): 330 s on 16 vCPUs (AMD EPYC).", "rev-vdW-DF2 relaxation of the solid metal in our DFT code (2 atoms): 13 s on 8 vCPUs (AMD EPYC)."]}